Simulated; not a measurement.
{"formula": "EuAl2", "space_group": "Fd-3m", "property": "magnetic ordering temperature, exchange couplings and magnons", "method": {"name": "r²SCAN+U (U = 5.4 eV on Eu) linear response, with a classical Monte Carlo", "program": "The DFT code and UppASD 6.0.2"}, "notes": ["These values belong to the calculated collinear order, which may well not be the real one, and another order would have others.", "The spins are turned slightly, with all the electrons free to relax, and the energy is mapped on E = −Σ J e·e over pairs of unit vectors, so a positive J favours parallel spins.", "The model leaves out anisotropy, which can hold a collinear order against a small gain.", "The Curie–Weiss temperature is much rougher than an ordering temperature, and can have the wrong sign where couplings compete.", "A coupling's neighbours are the number of such pairs that an atom of its first site has, on average.", "The remaining notes are on the crystal's structure and ground state.", "r²SCAN puts Eu's filled 4f levels too high, which narrows the gap of a compound of divalent Eu or closes it, and its volume can be 5% too small.", "r²SCAN can choose the wrong magnetic order in a metal."], "caution": "Some of these results are doubtful; see the notes after them.", "values": {"neel_temperature_K": null, "mean_field_temperature_K": null, "curie_weiss_temperature_K": 33, "model_keeps_the_order": false, "magnon_bandwidth_meV": null, "mean_spins_with_what_they_induce_μB": {"Eu": 7.24}, "chief_couplings": [{"pair": "Eu–Eu", "distance_Å": 3.48, "neighbours": 4, "spins": "half opposed", "J_meV": 5.93}, {"pair": "Eu–Eu", "distance_Å": 5.69, "neighbours": 10, "spins": "80% opposed", "J_meV": 0.29}, {"pair": "Eu–Eu", "distance_Å": 5.69, "neighbours": 2, "spins": "parallel", "J_meV": 0.2}, {"pair": "Eu–Eu", "distance_Å": 6.67, "neighbours": 12, "spins": "half opposed", "J_meV": -1.72}, {"pair": "Eu–Eu", "distance_Å": 8.04, "neighbours": 6, "spins": "parallel", "J_meV": 2.08}, {"pair": "Eu–Eu", "distance_Å": 9.85, "neighbours": 24, "spins": "67% opposed", "J_meV": {"from": -0.17, "to": -0.11}}, {"pair": "Eu–Eu", "distance_Å": 10.45, "neighbours": 4, "spins": "half opposed", "J_meV": -0.55}, {"pair": "Eu–Eu", "distance_Å": 10.45, "neighbours": 12, "spins": "half opposed", "J_meV": 0.04}]}, "measured": ["Measured: Curie-Weiss temperature 0 K (C15)."], "structure": {"origin_choice": 2, "cell": {"a": 8.042}, "sites": [["Eu", "8a", 0.125, 0.125, 0.125], ["Al", "16d", 0.5, 0.5, 0.5]], "relaxed_in": "r²SCAN", "starting_structure": "a calculated one from the Materials Project"}, "ground_state": {"method": "r²SCAN", "program": "dft", "energy_above_hull_meV_per_atom": 0, "magnetic_order": "antiferromagnetic"}, "notes_on_the_results": {"notes": ["Europium's couplings are weak, so they can be sensitive to the PAW data, to the U, and to the orbitals on which that acts, which here are orthogonalised pseudo-atomic ones.", "In this calculation it is a metal.", "All of one atom's couplings add up to: Eu +10.9 meV. In such a sum each counts as positive where it favours this order. The model fades them out between 12 and 24 Å, and each sum is of the faded ones, though the chief couplings are given whole. Pairs that the crystal's symmetry relates have different couplings in this order, which no Heisenberg model on a rigid lattice would give. The couplings are therefore averaged, and then add up to: Eu +12.2 meV. In the model, parallel spins lie 1.9 meV per spin above this order, with the structure held.", "Cooled in UppASD, the model ends in a spiral or canted state, 4.8 meV per spin below this order. That gain is 44.1% of the cooled state's energy. In that state the Eu–Eu pairs at 3.48 Å that are opposed in this order have a mean cosine of +0.50, and the Eu–Eu pairs at 6.67 Å that are opposed in this order have a mean cosine of 0.00. That is for the averaged couplings. With those that were calculated, a small turn lowers this order's energy markedly, so a canted state or another order may lie lower.", "In a classical Monte Carlo (UppASD) the cooled state orders at 45 K, against 85 K in mean field. Since that state isn't the collinear order that was calculated, neither of its temperatures is given as a value. Couplings from small turns may not hold so far from the calculated order, so they suggest only that turning some spins would lower it.", "The response is on a k-mesh of 432 points, with a smearing of 0.1 eV.", "A metal's distant couplings converge slowly. In our test on 142 metals of up to 16 atoms, by the force theorem, a k-mesh 1.5 times as fine, with the couplings faded out by 36 Å, changed the mean-field temperature by a median 1%. It changed those stiffnesses and magnon speeds that we would give as values by a median 3%, and one in ten by over 14%, and it reversed the order's stability against small turns in 9 of the metals.", "The remaining notes are on the crystal's structure and ground state.", "Learned potentials relaxed some other structures of this formula and put them higher, and DFT didn't calculate them, so one may still be lower."]}, "run_times": {"this_property": ["r²SCAN+U single point (12 atoms, 64 k-points, spin-polarised, light settings): 11 s on 4 vCPUs (AMD EPYC).", "r²SCAN+U single point with exchange couplings (12 atoms, 432 k-points, spin-polarised): 16 min on 16 vCPUs (Intel Xeon).", "UppASD, classical Heisenberg Monte Carlo temperature scan with the model's ground state (4 spins and 1,768 couplings per cell, supercells of some thousands of spins): 9.2 min on 2 vCPUs (AMD EPYC).", "Together these used 4.7 vCPU-hours."]}}